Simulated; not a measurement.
{"formula": "Mg15Zn", "space_group": "P-6m2", "property": "relaxed structure and formation energy", "method": {"name": "r²SCAN", "program": "dft", "known_error": "On alloys and other crystals with few anions or none in our tests, it missed measured formation enthalpies by 0.05 eV per atom and volumes by 1.5% on average. Its competing phases and elements may have used any of our builds. Put on one zero, their energies agreed within 0.13 meV per atom in nine of ten, but about one magnetic run in fifty ended in another state."}, "notes": ["A learned potential took the relaxation's first steps, and DFT finished it. No distortion of lower symmetry was looked for, except any that an order of spins or orbitals brings, so the crystal may be unstable against one.", "The hull is built from a list of measured and predicted phases of these elements, in the same method. Most of those were relaxed by a learned potential and then loosely by DFT, which in a few left the potential's cell as it was.", "The states at the Fermi level are averaged over about 0.1 eV.", "A label such as Mg1 counts that element's sites, in the structure's order.", "The formation energy is relative to hcp Mg and hcp Zn.", "Our list of phases has no other structure of this formula, so none was compared.", "The relaxed crystal is itself among the listed phases, one from the Materials Project."], "values": {"formation_energy_eV_per_atom": 0.003, "energy_above_hull_meV_per_atom": 19, "cohesive_energy_eV_per_atom": 1.69, "band_gap_eV": 0.0, "states_at_fermi_level_per_eV_per_atom": 0.34, "unenhanced_sommerfeld_coefficient_mJ_per_K2_per_mol_of_atoms": 0.79, "density_g_per_cm3": 2.04, "volume_Å3_per_atom": 21.89, "magnetic_order": "none", "dimensions_of_bonding": 3, "is_polar": false, "nearest_neighbours_Å": {"Mg–Zn": 3.06, "Mg–Mg": 3.08}, "neighbours": {"Mg1": "12 Mg (6 at 3.15 and 6 at 3.17 Å) [anticuboctahedron]", "Mg2": "12 Mg (3 at 3.12, 3 at 3.13 and 6 at 3.15 Å) [anticuboctahedron]", "Mg3": "12 Mg at 3.12 to 3.18 Å [anticuboctahedron]", "Mg4": "10 Mg at 3.08 to 3.19 Å and 2 Zn at 3.15 Å [anticuboctahedron]", "Mg5": "1 Zn at 3.06 Å and 11 Mg at 3.08 to 3.19 Å [anticuboctahedron]", "Zn": "12 Mg (6 at 3.06 and 6 at 3.15 Å) [anticuboctahedron]"}, "lowest_mixture_of_other_formulas": [{"formula": "Mg", "share_of_atoms": 0.906}, {"formula": "MgZn2", "space_group": "P6_3/mmc", "share_of_atoms": 0.094, "formation_energy_eV_per_atom": -0.165, "structure_is_from": "the Materials Project"}], "energy_above_that_mixture_meV_per_atom": 19}, "structure": {"cell": {"a": 6.307, "c": 10.168}, "sites": [["Mg", "1a", 0, 0, 0], ["Mg", "2h", "1/3", "2/3", 0.2479], ["Mg", "3j", 0.5013, 0.4987, 0], ["Mg", "3k", 0.4982, 0.5018, 0.5], ["Mg", "6n", 0.8354, 0.1646, 0.2566], ["Zn", "1b", 0, 0, 0.5]], "relaxed_in": "r²SCAN", "before_relaxation": {"source": "a calculated one from the Materials Project", "space_group": "P-6m2", "cell": {"a": 6.306, "c": 10.097}, "sites": [["Mg", "1a", 0, 0, 0], ["Mg", "2h", "1/3", "2/3", 0.2478], ["Mg", "3j", 0.5009, 0.4991, 0], ["Mg", "3k", 0.4987, 0.5013, 0.5], ["Mg", "6n", 0.8348, 0.1652, 0.257], ["Zn", "1b", 0, 0, 0.5]]}}, "notes_on_the_results": {"notes": ["No moments survive from a start with parallel spins."]}, "run_times": {"relaxation_and_ground_state": ["r²SCAN single point, 3 runs (16 atoms): from 19 s (144 k-points, light settings) to 33 s (144 k-points, spin-polarised, light settings) on 4 vCPUs (AMD EPYC), summing to 73 s.", "r²SCAN single point (16 atoms, 847 k-points): 12 s on 16 vCPUs (AMD EPYC).", "r²SCAN relaxation, 2 runs (16 atoms): 13 s (144 k-points, 6 steps) and 21 s (847 k-points, 4 steps) on 16 vCPUs (AMD EPYC).", "r²SCAN single point with band energies (16 atoms, 196 k-points, bands at 88 k-points): 20 s on 16 vCPUs (AMD EPYC).", "Together these used 22 vCPU-minutes."]}}